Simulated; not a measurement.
{"formula": "WB4", "space_group": "P6_3/mmc", "property": "relaxed structure and ground state", "method": {"name": "optB88-vdW", "program": "VASP 6.6.1", "in_general": "The crystal is relaxed with density functional theory in VASP, a plane-wave PAW code, using optB88-vdW, a nonlocal van der Waals functional, with spin. DFT starts from a learned potential's guess (PET-MAD or PET-OMat) where that lies near the starting structure, and from the starting structure too where the guess goes far. A few collinear magnetic orders are tried wherever a moment survives, and the relaxation keeps the starting symmetry unless such an order lowers it. All this is at 0 K, for perfectly ordered crystals, without zero-point energy, spin–orbit coupling or a Hubbard U. VASP gives the energies, forces and stresses, and our own optimiser moves the atoms and the cell, with the stress corrected for the finite cutoff.", "caveats": ["Two compounds called WB₄ have this group. This is the stoichiometric one, made under high pressure, and a model of the usual one, which is about WB₄.₂, is calculated apart."]}, "values": {"volume_Å3_per_atom": 8.37, "density_g_per_cm3": 9.01, "formation_energy_eV_per_atom": -0.212, "band_gap_eV": 0.0, "magnetic_order": "none"}, "structure": {"cell": {"a": 2.963, "c": 11.003}, "sites": [["W", "2c", "1/3", "2/3", 0.25], ["B", "4f", "1/3", "2/3", 0.046], ["B", "4f", "1/3", "2/3", 0.6106]], "relaxed_in": "optB88-vdW", "starting_structure": "a calculated one from the Open Quantum Materials Database", "before_relaxation": {"space_group": "P6_3/mmc", "cell": {"a": 2.951, "c": 10.999}, "sites": [["W", "2c", "1/3", "2/3", 0.25], ["B", "4f", "1/3", "2/3", 0.0454], ["B", "4f", "1/3", "2/3", 0.6109]]}}, "notes_on_the_results": {"notes": ["Relaxed WB₄: space group P6_3/mmc, 10 atoms in the primitive cell, 8.37 Å³ per atom, 9.01 g/cm³", "Neighbours: W has 8 B (2 at 2.24 and 6 at 2.30 Å) and 6 W at 2.96 Å. B1 has 7 B (1 at 1.72, 3 at 1.85 and 3 at 1.99 Å) and 1 W at 2.24 Å. B2 has 4 B (1 at 1.72 and 3 at 1.85 Å) and 3 W at 2.30 Å.", "Formation energy: −0.212 eV per atom, from bcc W (space group Im-3m) and α-rhombohedral B (space group R-3m).", "Magnetism: no moments survive from a start with parallel spins.", "Band gap (optB88-vdW): none, so it is a metal. Its electrons could fill whole bands, but these overlap the next by at least 0.79 eV. The density of states at the Fermi level, averaged over about 0.1 eV, is 0.10 per eV per atom."]}, "run_times": {"this_calculation": ["The learned potential PET-MAD, first guess at the structure, which DFT may not use (10 atoms): 15 s on 4 vCPUs (AMD EPYC).", "VASP, optB88-vdW single point, 2 runs (10 atoms): 21 s (72 k-points, spin-polarised, light settings) and 1.9 min (676 k-points) on 16 vCPUs (AMD EPYC).", "The learned potential PET-OMat, finite-difference Hessian to precondition DFT's relaxation, 2 runs (10 atoms): 8 to 10 s each on 4 vCPUs (AMD EPYC).", "VASP, optB88-vdW relaxation, 2 runs (10 atoms): 78 s (300 k-points, 4 steps) and 1.7 min (676 k-points, 3 steps) on 16 vCPUs (AMD EPYC).", "VASP, optB88-vdW single point with band energies (10 atoms, 676 k-points, bands at 124 k-points): 44 s on 16 vCPUs (AMD EPYC).", "Together these used 97 vCPU-minutes."]}}